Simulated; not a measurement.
{"film": "amorphous In–Ga oxide (In:Ga = 1:2)", "defect": "an oxygen vacancy", "method": "Plane-wave PAW DFT in VASP 6.6.1, with the potentials In_d, Ga_d_GW, Zn, O and H, at 450 eV, in a periodic amorphous cell of about 72 metal atoms, made self-consistent at the one k-point (¼, ¼, ¼). Each run begins with a rough one in PBEsol, which in a charged cell gives a BRMIX warning, as it starts from neutral atoms. Every run is a single point at a structure that r²SCAN relaxed in our DFT code, in a cell that a learned potential had quenched. A defect's structure is a minimum from a search about one site. It needn't be the lowest there, nor its charge the stable one. The cell has one defect for about 100 O, and a uniform background cancels any charge. Its O are matched to the perfect film's by the least movement, which also names any vacant site, and a distance from the defect is from the nearest of that site and its H. r²SCAN and LAK are meta-GGAs, and HSE06 is a screened hybrid. A hyperfine coupling, as ESR or ENDOR sees it, is between the cell's one unpaired electron and a nucleus, with the atoms at rest, scalar relativity and no spin–orbit coupling. It has an isotropic (Fermi contact) part and a dipolar one, and its principal values include both. The core's polarisation is included for O, and left out for the metals. The nuclear g-factors are 5.586 for ¹H, −0.758 for ¹⁷O, 1.231 for ¹¹⁵In, 1.344 for ⁶⁹Ga and 0.350 for ⁶⁷Zn, from PySCF's table. An atom's spin is that within its own sphere, so the atoms' spins add up to less than one, and H's small sphere holds only about 37% of a neutral H atom's. The spread is the share of the atoms over which the spin lies, by the participation ratio of their spins' sizes. The pattern's standard deviation is that in field of all the ESR lines together, resolved splittings included, from the couplings of all the cell's In, Ga and H, taken as those isotopes, over all directions, at a g of 2 and in a much greater field. It isn't one line's width, and where one nucleus gives most of it, ESR may see separate lines. In, Ga and Zn count as bonded to O within 2.65, 2.35 and 2.5 Å, and to H within 2.45, 2.2 and 2.25, and H to O within 1.3.", "film's_making": "The film is modelled by 8 cubic, periodic and stoichiometric cells of 180 atoms, with no surface and no hydrogen of their own. A learned potential cooled each from a melt, at 10 K/ps from 1,900 to 700 K, at no pressure. r²SCAN relaxed the cells to zero pressure, though a cube keeps a shear stress of about 1 GPa, and aged them: it put a vacancy (neutral, and +2) or a proton at each O, or a hydride beside each metal atom, relaxed, undid that and relaxed again, and kept any form that was over 0.04 eV lower with no O–O or metal–metal bond. A wider search can still find lower ones. A sputtered or ALD film isn't made so, and its structure may differ.", "known_errors": "Such a form is almost never the stable one, and many sites have none. Of about 2,100, 99% lay over the mean of the two neighbouring charges in HSE06, and a neutral H atom by 1.7 to 3.2 eV. In eight small radicals in r²SCAN, each element's largest principal values were on average within 3% of those of PySCF with all electrons. In another, whose spin lies in a p orbital of O, r²SCAN's isotropic part there was 50% too large, and HSE06's 4%. At a Zn with spin in its d shell, the core's term that is left out can exceed the isotropic coupling. In six defects' cells in r²SCAN, four k-points moved the largest isotropic coupling by at most 3%, though in three the gap closed, so a larger cell, which wasn't tried, might not hold the electron so. LAK's and HSE06's values are at r²SCAN's structure, and would differ at their own. No second code has repeated a film.", "lab_check": "Against the largest principal values at ten nuclei, of interstitial Zn in ZnSe, H in CaF₂, muonium in MgO and the radicals ZnH, GaO and InO, HSE06's median miss was 5%, with eight within 30%, which passes our bars of 15% and three quarters. r²SCAN's was 5%, and LAK's 6%. But the only Ga and In among them, in GaO and InO, were 46 and 68% too small in HSE06, 30 and 44% in r²SCAN, and 10 and 12% in LAK. We found no measured coupling of a vacancy, or in a film.", "series": "Hyperfine couplings: oxygen vacancies in amorphous In–Ga oxide (In:Ga = 1:2)", "cell": {"name": "cell 2, site 166", "atoms_with_no_defect": "In24 Ga48 O108", "side_Å": 13.1, "film's_density_g/cm³": 5.82}, "charge": "+1", "metals_about_the_vacant_site_in_the_perfect_film": "Ga4", "electrons": "one more than O²⁻, OH⁻, H⁻ and H₂ need", "spin's_spread": {"r²SCAN": 0.036, "LAK": 0.036, "HSE06": 0.033}, "atom_with_the_most_spin_in_its_sphere": {"r²SCAN": "Ga 56", "LAK": "Ga 56", "HSE06": "Ga 56"}, "nuclei,_which_are_any_H_and_the_atoms_with_the_most_spin_or_contact_density": [{"nucleus": "⁶⁹Ga of atom 56", "neighbours": "O at 1.86, 1.86 and 1.88 Å; nearest metal Ga at 2.76 Å", "from_the_defect_Å": 1.92, "in_the_perfect_film": "O at 1.87, 1.89, 1.94, 1.95 and 1.96 Å; nearest metal Ga at 2.82 Å", "moved_from_there_Å": 0.12, "spin_in_s,_p_and_d": {"r²SCAN": "0.106 0.120 0.009", "LAK": "0.109 0.121 0.008", "HSE06": "0.109 0.125 0.011"}, "isotropic_coupling_MHz": {"r²SCAN": 2030, "LAK": 2106, "HSE06": 2059}, "principal_values_MHz": {"r²SCAN": [1951, 1952, 2187], "LAK": [2021, 2023, 2273], "HSE06": [1977, 1978, 2223]}}, {"nucleus": "¹⁷O of atom 168", "neighbours_(and_how_many_O_each_metal_has)": "Ga at 1.81 Å (3 O), Ga at 2.04 Å (5 O), In at 2.19 Å (5 O)", "from_the_defect_Å": 2.83, "in_the_perfect_film": "Ga at 1.81 Å (4 O), Ga at 1.97 Å (5 O), In at 2.18 Å (5 O)", "moved_from_there_Å": 0.19, "spin_in_s,_p_and_d": {"r²SCAN": "0.003 0.070 0.000", "LAK": "0.004 0.072 0.000", "HSE06": "0.003 0.064 0.000"}, "isotropic_coupling_MHz": {"r²SCAN": -27.7, "HSE06": -25.1}, "principal_values_MHz": {"r²SCAN": [-13.2, -14.0, -55.8], "LAK": [-16.4, -17.2, -57.5], "HSE06": [-11.6, -12.4, -51.2]}}, {"nucleus": "¹⁷O of atom 82", "neighbours_(and_how_many_O_each_metal_has)": "Ga at 1.86 Å (3 O), Ga at 1.89 Å (4 O), In at 2.20 Å (6 O)", "from_the_defect_Å": 3.07, "in_the_perfect_film": "Ga at 1.87 Å (5 O), Ga at 1.88 Å (4 O), In at 2.14 Å (6 O)", "moved_from_there_Å": 0.03, "spin_in_s,_p_and_d": {"r²SCAN": "0.004 0.061 0.000", "LAK": "0.004 0.064 0.000", "HSE06": "0.004 0.059 0.000"}, "isotropic_coupling_MHz": {"r²SCAN": -32.2, "LAK": -34.4, "HSE06": -30.3}, "principal_values_MHz": {"r²SCAN": [-19.6, -19.8, -57.2], "LAK": [-22.0, -22.4, -58.7], "HSE06": [-17.9, -18.3, -54.7]}}, {"nucleus": "⁶⁹Ga of atom 51", "neighbours": "O at 1.81, 1.81 and 1.83 Å; nearest metal Ga at 2.76 Å", "from_the_defect_Å": 2.3, "in_the_perfect_film": "O at 1.81, 1.84, 1.88 and 1.89 Å; nearest metal Ga at 2.82 Å", "moved_from_there_Å": 0.63, "spin_in_s,_p_and_d": {"r²SCAN": "0.006 0.035 0.023", "LAK": "0.005 0.033 0.022", "HSE06": "0.008 0.040 0.023"}, "isotropic_coupling_MHz": {"r²SCAN": 92, "LAK": 61, "HSE06": 113}, "principal_values_MHz": {"r²SCAN": [57, 60, 160], "LAK": [23, 25, 134], "HSE06": [76, 79, 185]}}, {"nucleus": "⁶⁹Ga of atom 50", "neighbours": "O at 1.85, 1.86, 1.87 and 1.87 Å; nearest metal Ga at 3.03 Å", "from_the_defect_Å": 3.97, "in_the_perfect_film": "O at 1.79, 1.84, 1.87 and 1.91 Å; nearest metal In at 3.03 Å", "moved_from_there_Å": 0.23, "spin_in_s,_p_and_d": {"r²SCAN": "0.002 0.003 0.001", "LAK": "0.002 0.003 0.001", "HSE06": "0.002 0.003 0.001"}, "isotropic_coupling_MHz": {"r²SCAN": 41.5, "LAK": 37.8, "HSE06": 36.2}, "principal_values_MHz": {"r²SCAN": [38.9, 39.6, 45.9], "LAK": [35.1, 35.6, 42.6], "HSE06": [33.9, 34.4, 40.4]}}, {"nucleus": "¹¹⁵In of atom 0", "neighbours": "O at 2.06, 2.10, 2.18, 2.23, 2.32 and 2.33 Å; nearest metal Ga at 2.98 Å", "from_the_defect_Å": 5.95, "in_the_perfect_film": "O at 2.04, 2.11, 2.12, 2.13 and 2.19 Å; nearest metal Ga at 3.02 Å", "moved_from_there_Å": 0.26, "spin_in_s,_p_and_d": {"r²SCAN": "0.001 0.002 0.001", "LAK": "0.001 0.002 0.001", "HSE06": "0.001 0.001 0.001"}, "isotropic_coupling_MHz": {"r²SCAN": 19.3, "LAK": 16.6, "HSE06": 17.0}, "principal_values_MHz": {"r²SCAN": [16.5, 17.3, 24.2], "LAK": [13.8, 14.5, 21.7], "HSE06": [14.3, 14.9, 21.8]}}], "ESR_pattern's_standard_deviation_mT": {"whole": {"r²SCAN": 81.4, "LAK": 84.4, "HSE06": 82.6}, "without_the_nucleus_that_adds_most": {"r²SCAN": 5.6, "LAK": 4.7, "HSE06": 5.9}}, "run_times": ["r²SCAN single point with spin, and hyperfine couplings, in VASP (179 atoms): 2,001 s on 16 vCPUs (AMD EPYC).", "LAK single point with spin, and hyperfine couplings, in VASP (179 atoms): 2,085 s on 16 vCPUs (AMD EPYC).", "HSE06 single point with spin, and hyperfine couplings, in VASP (179 atoms): 4,223 s on 32 vCPUs (Intel Xeon)."]}